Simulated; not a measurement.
{"formula": "Cd(CH4N2S)2(SCN)2", "space_group": "P-1", "property": "effective masses", "method": {"name": "r²SCAN+rVV10 without spin–orbit coupling or phonons, as the bare bands' conductivity masses, averaged over each edge's carriers at 300 K", "program": "The DFT code and BoltzTraP2 26.3.1", "known_error": "We have no test on bands as narrow as its holes', whose masses depend strongly on the functional, and whose real carriers often hop as small polarons, while in our tests the electrons' masses of 12 semiconductors were 8% off HSE06's."}, "notes": ["A carrier's mass is the harmonic mean over directions.", "The distance to the next band is the least at one k-point, among the states within 0.1 eV of the edge.", "Coordinates of k are in the reciprocal axes of the conventional cell.", "The remaining notes are on the crystal's structure and ground state.", "The gap in r²SCAN+rVV10 is typically 20 to 30% too narrow, by our tests."], "caution": "Some of these results are doubtful; see the notes after them.", "values": {"electron_mass_mₑ": 2.5, "electron_masses_by_direction_mₑ": {"at 3° from c": 1.5, "at 30° from [1−10]": 2.3, "at 12° from [110]": 12}, "electron_density_of_states_mass_mₑ": 3.0, "effective_density_of_conduction_states_at_300_K_per_cm3": 1.3e+20, "conduction_bottom_at": "zone-boundary point k = (0.5, 0, 0.5)", "distance_to_the_next_conduction_band_eV": 0.37, "hole_mass_mₑ": 8.0, "hole_masses_by_direction_mₑ": {"at 27° from a": 6.2, "at 18° from [10−1]": 8.1, "at 14° from the normal to the ac plane": 11}, "hole_density_of_states_mass_mₑ": 12, "effective_density_of_valence_states_at_300_K_per_cm3": 1.1e+21, "valence_top_at": "near k = (−0.03, 0.12, 0.03)", "distance_to_the_next_valence_band_eV": 0.01}, "structure": {"cell": {"a": 3.998, "b": 7.496, "c": 10.043, "alpha": 84.97, "beta": 80.49, "gamma": 77.17}, "sites": [["Cd", "1a", 0, 0, 0], ["C", "2i", 0.1022, 0.8257, 0.3099], ["C", "2i", 0.2326, 0.3107, 0.1927], ["N", "2i", 0.0348, 0.0872, 0.7773], ["N", "2i", 0.0279, 0.5462, 0.7868], ["N", "2i", 0.364, 0.216, 0.2959], ["H", "2i", 0.1279, 0.5029, 0.6929], ["H", "2i", 0.1229, 0.4707, 0.8665], ["H", "2i", 0.2489, 0.2432, 0.3921], ["H", "2i", 0.4409, 0.8965, 0.72], ["S", "2i", 0.2825, 0.7063, 0.431], ["S", "2i", 0.3946, 0.2527, 0.0272]], "relaxed_in": "r²SCAN+rVV10", "starting_structure": "a measured one from the Crystallography Open Database"}, "ground_state": {"method": "r²SCAN+rVV10", "program": "dft", "energy_above_hull_meV_per_atom": 86, "magnetic_order": "none"}, "notes_on_the_results": {"notes": ["HSE06 puts the valence top at Γ, so the holes' masses may differ from these."]}, "run_times": {"this_property": ["r²SCAN+rVV10 single point with band energies, 6 runs (23 atoms, 30 k-points): from 5 s (bands at 1 k-point) to 22 s (bands at 320 k-points) on 16 vCPUs (AMD EPYC), summing to 91 s.", "BoltzTraP2, band interpolation and Boltzmann transport (23 atoms, 7 bands, 577 irreducible k-points): 10 s on 4 vCPUs (Intel Xeon).", "Together these used 25 vCPU-minutes."]}}